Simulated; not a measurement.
{"material": "amorphous Ta₃₆Ti₂₈Si₂₃Nb₁₃ oxide", "family": "optical oxide films and glasses", "design": {"base": "Ta", "second": "Ti", "second_percent": 28, "third": "Nb", "third_percent": 13, "fourth": "Si", "fourth_percent": 23}, "nominal_atomic_percent": {"Nb": 4.01, "O": 69.18, "Si": 7.09, "Ta": 11.09, "Ti": 8.63}, "method": "One cell of this glass, which learned potentials quenched from the melt and DFT then relaxed. One cell's values scatter about the glass's. Springs kept the hot anions from pairing. So fast a quench leaves more disorder than a real glass has, and the composition may really crystallise or unmix. VASP then calculated the cells in r²SCAN+rVV10 at one k-point, without spin. A cell counts as relaxed if no force is over 0.15 eV/Å. A learned potential proposes how the ions follow a strain or a field, and directions in which it slides are pinned. That can leave one cell's modulus a fifth too high. The moduli are Voigt's averages, an upper bound. Neighbours are counted within 1.32 times the cation's usual distance to its three nearest anions, and their means are over the cations. The mean bond length averages each kind of bond's median. The formation energy is from the elements' crystals and molecules, whose runs had their own cutoff and k-meshes, with no correction. The electrons' responses are plain r²SCAN's. The spectrum is of independent electrons on a finer mesh, with the empty bands raised by HSE06's shift. Tauc's line is fitted where α is 30,000 to 200,000 per cm, and no gap is given where it ends well below the cells' lowest transitions. The index is at 633 nm, from ε∞ in a finite field, with that spectrum's dispersion.", "check_against_measurements": {"summary": "Against measurements on dense films and bulk glasses of oxides and oxynitrides, this method's mean error, and its root-mean-square error in a change, were: density 1% low and 5% (45 cases); Young's modulus 18% low and 21% (29 cases); index 1% high and 3% (34 cases); dielectric constant κ 3% low and 37% (76 cases); Tauc gap 13% low and 23% (31 cases, and 1 with no value). Over amorphous materials of all sorts, they were 1% high and 2% for 50 bond lengths, and 1% high and 13% for 53 coordination numbers. No formation energy or thermal conductivity was compared.", "properties": {"density": {"bar": "met", "least_change_taken_as_resolved": "12%"}, "Young's modulus": {"bar": "missed, with an error in a change of 21% (23% among films), against a bar of 11% and 64% for predicting no change", "least_change_taken_as_resolved": "26%"}, "refractive index": {"bar": "missed, with an error in a change of 4.1% among films, against a bar of 3.5% and 19% for predicting no change", "least_change_taken_as_resolved": "7%"}, "dielectric constant κ": {"bar": "missed, with an error in a change of 37% (45% among films), against a bar of 15% and 90% for predicting no change", "least_change_taken_as_resolved": "57%"}, "Tauc gap": {"bar": "missed, with an error in a change of 23%, against a bar of 9% and 39% for predicting no change", "least_change_taken_as_resolved": "26%"}, "mean bond length": {"bar": "missed, with an error in a change of 2.7% among films, against a bar of 2% and 22% for predicting no change", "least_change_taken_as_resolved": "4%"}, "mean coordination number": {"bar": "missed, with an error in a change of 13% (15% among films), against a bar of 10% and 69% for predicting no change", "least_change_taken_as_resolved": "17%"}}}, "atoms_in_the_cell": {"Nb": 4, "O": 67, "Si": 7, "Ta": 10, "Ti": 9}, "density_g_per_cm3": 4.917, "youngs_modulus_gpa": 86.496, "mean_coordination": 5.067, "mean_bond_length_angstrom": 1.872, "formation_energy_ev_per_atom": -3.033, "bulk_modulus_gpa": 64.849, "shear_modulus_gpa": 33.848, "failures": [], "structure_from_the_learned_potential": {"cubic_cell_side_angstrom": 10.954, "positions_angstrom": {"Nb": [[0.227, 6.119, 3.237], [2.174, 1.916, 6.846], [8.114, 10.891, 9.387], [6.357, 5.662, 7.176]], "O": [[4.486, 4.767, 4.157], [6.263, 1.917, 6.425], [7.913, 6.872, 0.439], [1.502, 0.133, 6.609], [3.008, 1.86, 5.052], [9.395, 3.547, 0.891], [10.024, 7.356, 7.829], [7.699, 8.757, 8.765], [3.705, 7.716, 9.261], [5.687, 4.284, 0.398], [0.03, 1.087, 0.56], [9.579, 6.621, 2.423], [1.245, 6.466, 10.754], [7.702, 6.509, 4.313], [2.233, 9.208, 4.886], [10.173, 2.146, 3.015], [1.575, 4.872, 4.34], [2.505, 6.85, 5.839], [10.557, 6.643, 5.113], [4.451, 10.193, 9.694], [9.337, 10.577, 2.315], [1.282, 7.539, 2.86], [7.349, 8.636, 2.848], [4.738, 2.654, 2.555], [4.847, 6.313, 6.375], [1.605, 8.127, 8.013], [3.285, 5.153, 9.816], [2.796, 0.887, 0.235], [1.567, 3.215, 10.82], [7.263, 4.374, 5.985], [7.256, 4.565, 2.501], [1.259, 10.074, 1.682], [7.677, 6.895, 6.907], [1.746, 1.718, 2.572], [5.698, 8.286, 0.031], [1.222, 5.664, 7.797], [5.787, 3.852, 8.165], [3.846, 7.864, 3.558], [10.83, 9.015, 6.184], [3.636, 10.641, 3.185], [3.404, 9.312, 0.923], [4.147, 2.643, 9.756], [9.525, 4.501, 3.972], [7.62, 1.7, 1.828], [9.719, 4.825, 6.821], [5.69, 10.641, 1.156], [1.747, 9.86, 9.85], [6.852, 10.782, 3.798], [3.844, 9.262, 6.941], [0.669, 4.829, 1.885], [7.831, 2.453, 4.389], [5.675, 8.708, 5.098], [6.138, 6.101, 9.113], [3.414, 5.003, 1.626], [3.026, 3.793, 6.726], [9.294, 10.42, 7.927], [10.375, 3.458, 8.921], [8.179, 9.169, 5.474], [0.367, 10.802, 4.239], [8.808, 2.429, 6.934], [1.817, 1.807, 8.782], [7.994, 10.111, 0.107], [6.529, 0.726, 8.885], [5.702, 6.438, 2.211], [0.466, 2.731, 6.607], [8.986, 1.494, 9.896], [3.92, 1.161, 7.494]], "Si": [[10.11, 3.36, 7.325], [0.956, 10.03, 5.52], [4.859, 9.649, 0.208], [7.552, 2.725, 5.941], [2.64, 2.108, 10.129], [6.982, 9.262, 4.374], [2.169, 10.325, 0.356]], "Ta": [[2.156, 6.602, 9.149], [8.579, 3.134, 2.772], [5.149, 4.599, 2.32], [7.583, 6.714, 2.433], [3.062, 5.07, 5.364], [7.455, 10.817, 1.966], [10.369, 2.603, 10.631], [8.939, 8.723, 7.158], [3.397, 1.504, 3.282], [0.033, 0.542, 2.495]], "Ti": [[5.382, 1.911, 8.027], [3.958, 8.186, 5.514], [1.925, 4.924, 0.658], [6.987, 7.529, 10.056], [8.98, 5.569, 5.301], [0.584, 7.103, 6.8], [4.973, 4.421, 9.791], [3.17, 9.334, 8.637], [2.67, 8.965, 2.999]]}}, "structure_relaxed_by_dft": {"cubic_cell_side_angstrom": 10.943, "positions_angstrom": {"Nb": [[0.23, 6.097, 3.222], [2.18, 1.892, 6.849], [8.112, 10.877, 9.39], [6.345, 5.653, 7.173]], "O": [[4.491, 4.764, 4.159], [6.248, 1.923, 6.426], [7.904, 6.858, 0.425], [1.509, 0.101, 6.613], [3.031, 1.831, 5.055], [9.382, 3.561, 0.887], [10.002, 7.329, 7.835], [7.681, 8.763, 8.75], [3.697, 7.751, 9.235], [5.698, 4.278, 0.404], [0.061, 1.106, 0.566], [9.572, 6.625, 2.426], [1.254, 6.474, 10.762], [7.692, 6.515, 4.309], [2.21, 9.179, 4.856], [10.171, 2.154, 3.019], [1.575, 4.871, 4.359], [2.5, 6.843, 5.848], [10.54, 6.653, 5.09], [4.422, 10.196, 9.672], [9.322, 10.577, 2.301], [1.306, 7.497, 2.817], [7.337, 8.635, 2.849], [4.734, 2.654, 2.541], [4.827, 6.287, 6.362], [1.575, 8.111, 8.003], [3.306, 5.175, 9.799], [2.805, 0.887, 0.245], [1.597, 3.23, 10.811], [7.261, 4.379, 5.984], [7.248, 4.581, 2.507], [1.252, 10.061, 1.688], [7.667, 6.886, 6.907], [1.759, 1.702, 2.587], [5.686, 8.282, 0.026], [1.248, 5.637, 7.802], [5.808, 3.851, 8.162], [3.838, 7.824, 3.548], [10.81, 8.984, 6.181], [3.648, 10.601, 3.181], [3.391, 9.297, 0.914], [4.151, 2.657, 9.744], [9.523, 4.509, 3.959], [7.606, 1.716, 1.825], [9.757, 4.841, 6.791], [5.669, 10.652, 1.142], [1.718, 9.852, 9.842], [6.83, 10.785, 3.8], [3.821, 9.259, 6.918], [0.661, 4.791, 1.884], [7.817, 2.459, 4.378], [5.655, 8.688, 5.092], [6.115, 6.105, 9.108], [3.422, 5.018, 1.629], [3.041, 3.763, 6.736], [9.287, 10.42, 7.925], [10.367, 3.461, 8.907], [8.165, 9.166, 5.469], [0.331, 10.788, 4.252], [8.807, 2.441, 6.918], [1.809, 1.79, 8.787], [7.973, 10.077, 0.113], [6.524, 0.736, 8.909], [5.689, 6.446, 2.198], [0.478, 2.714, 6.597], [8.997, 1.481, 9.91], [3.913, 1.141, 7.519]], "Si": [[10.115, 3.366, 7.307], [0.945, 10.003, 5.514], [4.846, 9.65, 0.194], [7.541, 2.725, 5.933], [2.65, 2.109, 10.122], [6.957, 9.258, 4.374], [2.153, 10.323, 0.356]], "Ta": [[2.165, 6.621, 9.153], [8.587, 3.141, 2.764], [5.165, 4.586, 2.33], [7.566, 6.718, 2.409], [3.073, 5.056, 5.383], [7.434, 10.815, 1.962], [10.371, 2.613, 10.62], [8.935, 8.72, 7.147], [3.418, 1.478, 3.283], [0.036, 0.537, 2.499]], "Ti": [[5.379, 1.91, 8.036], [3.928, 8.171, 5.508], [1.935, 4.931, 0.677], [6.976, 7.53, 10.037], [8.964, 5.588, 5.282], [0.552, 7.038, 6.807], [4.987, 4.437, 9.784], [3.134, 9.369, 8.602], [2.676, 8.928, 2.968]]}}, "run_times": ["melt and quench on the learned potential PET-MAD-S 1.6 (with VASP's single points, to correct its pressure), 6 runs (97 to 104 atoms): 8,253 to 11,257 s each on 4 vCPUs (AMD EPYC).", "r²SCAN+rVV10 relaxation in VASP, 6 runs (97 to 104 atoms): 413 to 1,963 s each on 16 vCPUs (AMD EPYC, Intel Xeon).", "r²SCAN response to a field in VASP, 4 runs (97 to 104 atoms): 1,319 to 2,262 s each on 16 vCPUs (AMD EPYC, Intel Xeon).", "r²SCAN+rVV10 force constants in VASP, 4 runs (97 to 104 atoms): 699 to 1,674 s each on 16 vCPUs (AMD EPYC, Intel Xeon).", "r²SCAN+rVV10 elastic constants in VASP, with no result: 1,406 s on 16 vCPUs (AMD EPYC).", "HSE06 levels in VASP, 4 runs (97 to 104 atoms): 255 to 430 s each on 16 vCPUs (AMD EPYC).", "r²SCAN optical spectrum in VASP, 4 runs (97 to 104 atoms): 491 to 921 s each on 16 vCPUs (AMD EPYC, Intel Xeon).", "r²SCAN+rVV10 elastic constants in VASP, 5 runs (97 to 101 atoms): 1,090 to 1,657 s each on 16 vCPUs (AMD EPYC, Intel Xeon).", "r²SCAN response to a field in VASP (again, by damped steps, as the Born charges had missed their sum rule) (101 atoms): 5,255 s on 16 vCPUs (AMD EPYC)."]}